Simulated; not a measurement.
{"formula": "K3WO3F3", "space_group": "R3", "property": "refractive index and optical absorption", "method": {"name": "r²SCAN by independent particles, moved to HSE06's gap, without excitons, local fields, phonons or spin–orbit coupling", "program": "dft", "known_error": "In our tests on 54 crystals with direct gaps over 1.2 eV, it missed the refractive index measured below the gap by 3% on average, while Abbe numbers were about a quarter too high, and absorption near the edge was often only half the measured."}, "notes": ["If p, d or f levels of W form a band edge, spin–orbit coupling mixes them, which can brighten a weak or forbidden transition, though not one that parity forbids, and can shrink the spread between polarisations.", "The onsets share the error of HSE06's gap. In our tests on 35 oxides of early transition metals to which it gave over 4 eV, HSE06's gap was always wider than the measured one, mostly an edge of absorption, by 1.0 eV on average.", "Coordinates of k are in the reciprocal axes of the conventional cell.", "The remaining notes are on the crystal's structure and ground state.", "In a wide-gap oxide of Ti, V, Nb, Ta, Mo or W, the gap in r²SCAN is typically 0 to 15% below the measured edge of absorption, by our tests."], "caution": "Some of these results are doubtful; see the notes after them.", "values": {"refractive_index_at_long_wavelengths": 1.61, "electronic_permittivity": 2.6, "refractive_index_at_589_nm": 1.63, "refractive_index_at_589_nm_by_polarisation": {"across c": 1.67, "along c": 1.55}, "birefringence_at_long_wavelengths": 0.111, "birefringence_at_589_nm": 0.122, "abbe_number": 44, "onset_of_direct_absorption_at_1_per_μm_eV": 6.33, "onset_above_band_gap_eV": 0.12, "onset_of_direct_absorption_at_10_per_μm_eV": 6.42, "direct_absorption_at_589_nm_per_μm": 0, "efficiency_of_an_ideal_solar_cell_0.5_μm_thick_by_direct_absorption_percent": 0.0}, "structure": {"cell": {"a": 6.231, "c": 15.25}, "sites": [["K", "3a", 0, 0, 0], ["K", "3a", 0, 0, 0.2362], ["K", "3a", 0, 0, 0.5019], ["W", "3a", 0, 0, 0.7468], ["O", "9b", 0.0503, 0.4506, 0.4643], ["F", "9b", 0.1243, 0.719, 0.3176]], "relaxed_in": "r²SCAN", "starting_structure": "a calculated one, made by putting other elements into a structure from the Materials Project or the Crystallography Open Database and relaxing it with the learned potential PET-OMat"}, "ground_state": {"method": "r²SCAN", "program": "dft", "energy_above_hull_meV_per_atom": 0, "magnetic_order": "none"}, "notes_on_the_results": {"notes": ["Every transition is moved up by 1.15 eV, which makes the least direct gap 6.21 eV, as in HSE06. That is also its band gap.", "The transition across r²SCAN's least direct gap, at the zone-boundary point k = (0, 0, 1.5), is forbidden or nearly so: its Kane energy 2|p|²/m is under 0.01 eV. The first transition at that point whose mean Kane energy is 1 eV or more lies 0.52 eV higher.", "Some polarisation reaches 1 per μm at 6.32 eV, and at 6.60 eV all of them do, a spread of 0.29 eV. By axis, it is first reached at 6.32 eV across c and 6.60 eV along c.", "Up to 13 eV, the mean ε₂, smoothed by 0.1 eV, has peaks of 5.7 at 6.7 eV, 4.6 at 8.5 eV and 3.9 at 11.4 eV.", "Spin–orbit coupling, which is left out, narrows the least direct gap by 0.08 eV, and may move the onsets by as much."]}, "run_times": {"this_property": ["HSE06 single point with band energies (10 atoms, 3×3×3 k-mesh, bands at 4 k-points): 16 s on 16 vCPUs (Intel Xeon).", "r²SCAN single point with independent-particle optics (10 atoms, 98 k-points, 80 bands, k·p interpolation between the k-points): 38 s on 4 vCPUs (Intel Xeon).", "r²SCAN single point with independent-particle optics (10 atoms, 98 k-points, 1 k-point for the optics, 27 empty bands): 16 s on 4 vCPUs (Intel Xeon).", "Together these used 7.9 vCPU-minutes."]}}